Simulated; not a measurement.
{"formula": "Sr3Al3N5", "space_group": "P-1", "property": "refractive index and optical absorption", "method": {"name": "r²SCAN by independent particles, moved to HSE06's gap, without excitons, local fields, phonons or spin–orbit coupling", "program": "dft", "known_error": "In our tests on 54 crystals with direct gaps over 1.2 eV, it missed the refractive index measured below the gap by 3% on average, while Abbe numbers were about a quarter too high, and absorption near the edge was often only half the measured."}, "notes": ["The onsets share the error of HSE06's gap. In our tests on 150 semiconductors to which it gave 1 to 4 eV, HSE06 missed the measured gap by 0.3 eV on average, and was up to about 1 eV too narrow in ionic ones.", "The remaining notes are on the crystal's structure and ground state.", "The gap in r²SCAN is typically 20 to 30% too narrow, by our tests."], "structure": {"cell": {"a": 5.729, "b": 7.249, "c": 8.57, "alpha": 108.91, "beta": 102.72, "gamma": 96.12}, "sites": [["Sr", "2i", 0.1638, 0.1556, 0.2083], ["Sr", "2i", 0.1693, 0.3582, 0.8787], ["Sr", "2i", 0.3115, 0.9229, 0.6085], ["Al", "2i", 0.2006, 0.4615, 0.5758], ["Al", "2i", 0.3891, 0.6144, 0.2912], ["Al", "2i", 0.4104, 0.8178, 0.9735], ["N", "2i", 0.1236, 0.5516, 0.387], ["N", "2i", 0.2706, 0.0194, 0.9111], ["N", "2i", 0.2815, 0.7197, 0.1213], ["N", "2i", 0.3249, 0.225, 0.5317], ["N", "2i", 0.4487, 0.6081, 0.7818]], "relaxed_in": "r²SCAN", "starting_structure": "a calculated one from the Materials Project"}, "values": {"refractive_index_at_long_wavelengths": 2.15, "electronic_permittivity": 4.64, "refractive_index_at_589_nm": 2.23, "refractive_index_at_589_nm_by_polarisation": {"at 23° from b": 2.2, "at 19° from a": 2.23, "at 40° from c": 2.26}, "birefringence_at_long_wavelengths": 0.048, "birefringence_at_589_nm": 0.062, "abbe_number": 20, "onset_of_direct_absorption_at_1_per_μm_eV": 3.72, "onset_above_band_gap_eV": 0.37, "onset_of_direct_absorption_at_10_per_μm_eV": 4.24, "direct_absorption_at_589_nm_per_μm": 0, "efficiency_of_an_ideal_solar_cell_0.5_μm_thick_by_direct_absorption_percent": 0.6}, "ground_state": {"method": "r²SCAN", "program": "dft", "energy_above_hull_meV_per_atom": 0, "magnetic_order": "none"}, "notes_on_the_results": {"notes": ["Every transition is moved up by 0.65 eV, which makes the least direct gap 3.54 eV, as in HSE06. The band gap in HSE06 is 3.35 eV, and without phonons nothing is absorbed between the two.", "The transition across r²SCAN's least direct gap, at Γ, is allowed: its Kane energy 2|p|²/m is 1.22 eV, as a mean over polarisations. That is summed over the 2 transitions within about 0.03 eV of the lowest.", "Some polarisation reaches 1 per μm at 3.56 eV, and at 3.83 eV all of them do, a spread of 0.26 eV. The first polarisation lies at 58° from b and the last at 36° from b, 86° apart.", "Up to 11 eV, the mean ε₂, smoothed, has a peak of 5.7 at 7.4 eV."]}, "run_times": {"this_property": ["HSE06 single point with band energies (22 atoms, 36 k-points, bands at 8 k-points): 24 s on 16 vCPUs (AMD EPYC).", "r²SCAN single point with independent-particle optics, 2 runs (22 atoms, 60 k-points): 12 s (1 k-point for the optics, 66 empty bands) and 3.4 min (99 empty bands) on 16 vCPUs (AMD EPYC).", "Together these used 63 vCPU-minutes."]}}